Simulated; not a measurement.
{"formula": "YPd2Ga3", "space_group": "P6/mmm", "property": "surface energy and work function", "of": {"face": "(1 0 -1 1)", "termination": "half a plane of Ga, with Pd at 0.52 Å beneath it as cut"}, "method": {"name": "r²SCAN on a slab", "program": "dft", "known_error": "In our r²SCAN tests, work functions were 0.2 eV too low on average and up to 0.7 (37 faces of 16 crystals), and five elements' mean surface energies within 21% of measurement; compounds' are untested."}, "notes": ["The surface stress is rough: in our test on one face of a metal, it went from 0.8 to 1.9 N/m with the mesh and the thickness.", "The cut leaves half of one plane on each side, and a face that ends in a whole plane can have very different values.", "The slab is bare and stoichiometric. A learned potential (PET-OMat) chose its cut and starting positions, from which r²SCAN relaxed it, with its middle held. A reconstruction may have been missed, and no other thickness was tried."], "caution": "Some of these results are doubtful; see the notes after them.", "structure": {"cell": {"a": 5.308, "c": 4.245}, "sites": [["Y", "1a", 0, 0, 0], ["Pd", "2c", "1/3", "2/3", 0], ["Ga", "3g", 0.5, 0, 0.5]], "relaxed_in": "r²SCAN", "starting_structure": "a calculated one from the Alexandria database", "slab": {"atoms": 60, "thickness_A": 15.6, "surface_cell": {"a": 5.31, "b": 12.51, "gamma": 90.0}}}, "values": {"surface_energy_J_per_m2": 1.46, "work_function_eV": 4.39, "tensile_surface_stress_averaged_over_directions_N_per_m": 1.6, "outer_atoms_move_out_from_slab_middle_A": {"Ga": -0.06}}, "ground_state": {"method": "r²SCAN", "program": "dft", "energy_above_hull_meV_per_atom": 7, "magnetic_order": "none"}, "notes_on_the_results": {"notes": ["Relaxed in a learned potential, the crystal itself gains a little by distorting, which may have lowered this surface energy by up to 0.09 J/m².", "The cut breaks 18.1 Pd–Ga (2.62 Å), 18.1 Y–Ga (3.40 Å), 6.0 Ga–Ga (2.65 Å), 6.0 Pd–Pd (3.06 Å) and 6.0 Y–Pd (3.06 Å) bonds per nm², for the two new faces together.", "Another cut of this face gives 1.47 J/m², as the mean of its two sides.", "Another cut of this face gives 1.45 J/m², as the mean of its two sides."]}, "run_times": {"this_property": ["The learned potential PET-OMat, first guess at the structure, which DFT may not use (6 atoms): 7 s on 4 vCPUs (Intel Xeon).", "The learned potential PET-OMat, screening and relaxations of candidate slabs, 3 runs (at most 112 atoms): from 54 s (1 face) to 6.0 min (12 faces) on 16 vCPUs (AMD EPYC), summing to 8.6 min.", "r²SCAN relaxation in a fixed cell, 6 runs (cell with vacuum): from 21 s (24 atoms, 49 k-points, 7 steps) to 5.8 min (60 atoms, 24 k-points, 5 steps) on 16 vCPUs, summing to 13 min.", "r²SCAN single point, 9 runs: from 17 s (24 atoms, 121 k-points, cell with vacuum) to 4.6 min (60 atoms, 48 k-points, cell with vacuum) on 16 vCPUs, summing to 14 min.", "r²SCAN single point, 3 runs (6 atoms): from 22 s (1,936 k-points) to 87 s (2,541 k-points) on 4 vCPUs (Intel Xeon), summing to 3.0 min.", "Together these used 9.6 vCPU-hours.", "These runs were for 6 cuts of its faces together."]}}